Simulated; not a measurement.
{"formula": "C15H11IO4", "space_group": "P-1", "property": "Bader charges", "method": {"name": "r²SCAN+rVV10, with Bader's analysis of the density", "program": "our DFT code", "known_error": "In our tests on over 100 crystals, our DFT code's and VASP's mean charges of an element differed by 0.01 e in the median, and by about 0.3 e at most, in perchlorates, where our DFT code's match a calculation with all the electrons."}, "notes": ["Sites are numbered by element in the order of the structure's list, and are given only where an element's atoms differ by 0.05 e or more.", "A Bader charge is not an oxidation state: in a salt it's usually smaller, and in an alloy it also counts how the atoms share the space.", "Our own script averages the atoms' charges, and gives any maximum of the density on a bond between two like atoms of a non-metal or metalloid to those atoms.", "The values leave out spin–orbit coupling.", "The remaining notes are on the crystal's structure and ground state.", "In a crystal of molecules, the gap in r²SCAN+rVV10 was typically 35 to 45% narrower than by G₀W₀ in our tests."], "structure": {"cell": {"a": 7.22, "b": 8.001, "c": 11.819, "alpha": 76.65, "beta": 85.29, "gamma": 83.7}, "sites": [["C", "2i", 0.0357, 0.2742, 0.4703], ["C", "2i", 0.0579, 0.2443, 0.59], ["C", "2i", 0.0695, 0.8474, 0.333], ["C", "2i", 0.1165, 0.7896, 0.5682], ["C", "2i", 0.1871, 0.753, 0.9093], ["C", "2i", 0.1837, 0.7492, 0.0269], ["C", "2i", 0.2199, 0.6136, 0.7416], ["C", "2i", 0.219, 0.9115, 0.3719], ["C", "2i", 0.2245, 0.6013, 0.8679], ["C", "2i", 0.2166, 0.5928, 0.106], ["C", "2i", 0.2416, 0.8813, 0.492], ["C", "2i", 0.2576, 0.4413, 0.0671], ["C", "2i", 0.2628, 0.445, 0.9485], ["C", "2i", 0.3148, 0.4117, 0.423], ["C", "2i", 0.3446, 1.0124, 0.287], ["H", "2i", 0.0508, 0.8721, 0.2402], ["H", "2i", 0.1724, 0.2925, 0.6224], ["H", "2i", 0.162, 0.8737, 0.8465], ["H", "2i", 0.1557, 0.8687, 0.0561], ["H", "2i", 0.21, 0.5875, 0.1987], ["H", "2i", 0.2785, 0.5028, 0.479], ["H", "2i", 0.2856, 0.3205, 0.1294], ["H", "2i", 0.3094, 0.0276, 0.195], ["H", "2i", 0.3545, 0.9307, 0.5258], ["H", "2i", 0.4008, 0.2995, 0.4687], ["H", "2i", 0.3905, 0.4721, 0.3437], ["O", "2i", 0.1301, 0.766, 0.6875], ["O", "2i", 0.15, 0.3582, 0.387], ["O", "2i", 0.2851, 0.5058, 0.6892], ["O", "2i", 0.4777, 0.0786, 0.3092], ["I", "2i", 0.3253, 0.2042, 0.9039]], "relaxed_in": "r²SCAN+rVV10", "starting_structure": "a measured one from the Crystallography Open Database"}, "values": {"mean_charges_e": {"C": 0.25, "H": 0.07, "O": -1.19, "I": 0.15}, "charges_of_unlike_sites_e": {"C1": 0.59, "C2": -0.01, "C3": -0.03, "C4": 0.48, "C5": -0.02, "C6": -0.02, "C7": 1.62, "C8": -0.01, "C9": 0.02, "C10": -0.03, "C11": 0.01, "C12": 0.02, "C13": -0.24, "C14": 0.42, "C15": 1.0, "H1": 0.05, "H2": 0.12, "H3": 0.09, "H4": 0.05, "H5": 0.08, "H6": 0.07, "H7": 0.08, "H8": 0.02, "H9": 0.13, "H10": 0.05, "H11": 0.07, "O1": -1.17, "O2": -1.16, "O3": -1.23, "O4": -1.19}, "mean_basin_volumes_Å3": {"C": 9.9, "H": 6.4, "O": 16.0, "I": 44.1}}, "ground_state": {"method": "r²SCAN+rVV10", "program": "our DFT code", "energy_above_hull_meV_per_atom": 268, "magnetic_order": "none"}, "notes_on_the_results": {"notes": ["The remaining notes are on the crystal's structure and ground state.", "Its volume ends 6% smaller than in the measured structure from which it began. The calculation leaves out thermal and zero-point expansion."]}, "run_times": {"this_property": ["Our DFT code, r²SCAN+rVV10 single point with Bader charges (62 atoms, 60 k-points): 33 s on 16 vCPUs (AMD EPYC)."]}}